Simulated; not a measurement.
{"formula": "Yb2SiS4", "space_group": "P2_1/m", "property": "band gap under pressure", "method": {"name": "r²SCAN, from cells of slightly less and more volume with the shape and atoms relaxed, at 0 K", "program": "dft", "known_error": "In our tests of r²SCAN on nine mostly stiff crystals without moments, the gap's dE/d ln V was on average 1.0 eV from the measured one and its dE/dP 7 meV per GPa, though a soft crystal's error per GPa can be many times that."}, "notes": ["The remaining notes are on the crystal's structure and ground state.", "r²SCAN binds trivalent Yb too weakly, by about 0.6 eV for each Yb atom beyond its usual error, and divalent YbCl₂ by 0.4, in our tests against measurement.", "r²SCAN puts ytterbium's filled 4f states too high, so the real gap may be much wider than r²SCAN's.", "With spin–orbit coupling a gap in r²SCAN is usually too narrow, so it needn't be nearer the real one than the gap without."], "caution": "Some of these results are doubtful; see the notes after them.", "values": {"gap_slope_with_pressure_meV_per_GPa": -56.1, "gap_slope_with_log_volume_eV": 2.49, "least_direct_gap_slope_with_log_volume_eV": 2.26, "hydrostatic_bulk_modulus_GPa": 44.4}, "structure": {"cell": {"a": 6.386, "b": 6.53, "c": 7.602, "beta": 107.46}, "sites": [["Yb", "2e", 0.2199, 0.25, 0.0538], ["Yb", "2e", 0.2515, 0.25, 0.563], ["Si", "2e", 0.7621, 0.25, 0.1939], ["S", "2e", 0.5718, 0.25, 0.3783], ["S", "2e", 0.5821, 0.25, 0.9119], ["S", "4f", 0.0118, 0.5015, 0.7463]], "relaxed_in": "r²SCAN", "starting_structure": "a calculated one from the Open Quantum Materials Database"}, "ground_state": {"method": "r²SCAN", "program": "dft", "energy_above_hull_meV_per_atom": 62, "band_gap_eV": 0.14, "band_gap_with_spin_orbit_eV": 0.0, "magnetic_order": "none"}, "notes_on_the_results": {"notes": ["With 1% less and more volume (steps of 0.01 in ln V), and the shape and atoms relaxed, the pressure changes by +0.46 and −0.43 GPa, which is a bulk modulus of 44.4 GPa. Each 1% of volume changes a by 0.25%, b by 0.49% and c by 0.25%, and the angles too.", "The r²SCAN gap changes by −25 meV when squeezed and by +25 meV when stretched, so dE/d ln V is 2.49 eV and dE/dP is −56.1 meV per GPa.", "The least direct gap changes by −23 meV when squeezed and by +23 meV when stretched, so its dE/d ln V is 2.26 eV and its dE/dP is −50.9 meV per GPa.", "Its elastic constants didn't settle whether the structure is mechanically stable, and these results are for it with its symmetry kept.", "Spin–orbit coupling closes the gap in r²SCAN, so these values, which leave it out, may be far off.", "The remaining notes are on the crystal's structure and ground state.", "Another structure of this formula, one built by analogy with a form of Ca₂SiS₄, in space group Pnma, lies 54 meV per atom below the crystal.", "Spin–orbit coupling takes the ground state's density of states at the Fermi level from 0.00 to 5.66 per eV per atom."]}, "run_times": {"this_property": ["r²SCAN relaxation in a fixed cell, 7 runs (14 atoms, 120 k-points): from 8 s (1 step) to 54 s (5 steps) on 16 vCPUs (Intel Xeon), summing to 3.1 min.", "r²SCAN single point with band energies, 3 runs (14 atoms): from 10 s (72 k-points, bands at 138 k-points) to 17 s (80 k-points, bands at 153 k-points) on 16 vCPUs, summing to 38 s.", "Together these used 60 vCPU-minutes."]}}